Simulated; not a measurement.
{"formula": "Co2(OH)3Cl", "space_group": "C2/m", "property": "lattice thermal conductivity", "of": {"temperature_K": 600}, "method": {"name": "the phonons' Boltzmann equation with three-phonon, four-phonon and isotope scattering but none by spins, and wave-like tunnelling between branches, on forces from r²SCAN+U", "program": "The DFT code, phono3py 4.13 and FourPhonon 1.3, with our own scripts for the force constants", "known_error": "In our tests near 300 K, some in PBEsol, crystals that were too anharmonic for this method or had imaginary modes came out at 0.3 to 4 times the measured value."}, "notes": ["The crystal is taken as perfectly ordered, and any mixing of its elements on one kind of site, as in a solid solution, would usually lower the conductivity, and greatly if their masses differ widely.", "The forces are those of the ferrimagnetic state that was calculated, at 0 K. Heat that the spins carry is left out, and so is their scattering of phonons. That scattering would lower the lattice's part, above all where the spins are disordered. In our test at 300 K, MnF₂, MnO and MnTe, and NiO and Fe₂O₃ with a U, came out at 0.7 to 1.4 times their measured conductivities, but Cr₂O₃ at 3.4 times.", "An element's sites are numbered in the order in which the structure lists them.", "Wavevectors q are in the reciprocal axes of the conventional cell.", "The remaining notes are on the crystal's structure and ground state.", "In our tests on oxides, the gap in r²SCAN with a U missed measured ones by 0.5 eV on average, and was about as often too wide as too narrow.", "r²SCAN+U can choose the wrong magnetic order, or give one to a crystal that really has none.", "With a U, an order of the d orbitals can distort a crystal far more than it really does."], "caution": "Some of these results are doubtful; see the notes after them.", "values": {"conductivity_W_per_m_K": null}, "structure": {"cell": {"a": 10.385, "b": 6.887, "c": 6.219, "beta": 118.01}, "sites": [["Co", "2a", 0, 0, 0], ["Co", "2c", 0, 0, 0.5], ["Co", "4e", 0.25, 0.25, 0], ["O", "4i", 0.2322, 0, 0.1624], ["O", "8j", 0.0329, 0.1964, 0.7708], ["H", "4i", 0.2732, 0, 0.3376], ["H", "8j", 0.0341, 0.3042, 0.2716], ["Cl", "4i", 0.2827, 0, 0.7149]], "relaxed_in": "r²SCAN+U (U = 2.3 eV on Co)", "starting_structure": "a calculated one from the Materials Cloud three-dimensional crystals database, as copied in the data set Massive Atomic Diversity"}, "ground_state": {"method": "r²SCAN+U", "program": "dft", "energy_above_hull_meV_per_atom": 0, "magnetic_order": "ferrimagnetic", "kind_of_order_is_decided_in_this_method": false}, "notes_on_the_results": {"notes": ["Those differ slightly, which adds to the error of any difference between the runs, and can by itself fail a check.", "The conductivity isn't settled, since the calculation gives its phonons a mean width of 23.8% of their frequencies, counting none as over 100%, which is too wide for the method, whose limit is 8%. That width may be the method's error, since the crystal has stiff bonds, with phonons up to 3740 cm⁻¹, and where such bonds swing, as in a molecular ion, this method can overstate four-phonon scattering. Without four-phonon scattering, whose calculated rates are unsure once they are so high, the mean width would be 3.6%. The fitted force constants give no imaginary phonon.", "The solution itself came to 2.60 W/(m K), as a mean over directions. That and the figures below may be far off, and count as no values. In our tests, crystals that were too anharmonic mostly came out at 0.4 to 0.9 times their measured conductivities, but CuI at 4 times. The force constants were fitted to the forces in 78 randomly displaced supercells, with Born charges found by perturbation theory with PBEsol+U, on the crystal as relaxed in that, with a U of 3.32 eV on Co.", "By direction, the solution came to 2.66 W/(m K) along a, 2.56 along b and 2.55 along c.", "The heat capacity is 3.07 MJ/(m³ K). In displacements as large as classical thermal motion's, the cubic forces are 27% of the harmonic ones. The strongest bonds set that figure, which says little of a loosely held atom. Over all the modes, most of which carry little heat, the phonons' widths are on average 23.8% of their frequencies, and would be 3.6% without four-phonon scattering. Four-phonon collisions make 22% of the scattering of those that carry the heat.", "Half of the heat is carried by phonons below 57 cm⁻¹, and nine tenths below 162, in a spectrum that reaches 3740 and whose widest gap runs from 867 to 3701. Half is carried by free paths of over 11 nm, in modes that hold 0.72% of the heat capacity. Half is carried by phonons that are faster than 2.9 km/s, and half by those that live longer than 3.4 ps. These medians follow whichever modes still carry the heat, so more scattering can raise them.", "By frequency, in steps of 50 cm⁻¹ from zero, the shares of the heat are 39, 42, 8, 2, 2 and 2%, with 3% above 300. By branch, counted from the lowest at each wavevector, the first 6 carry 25, 30, 27, 1, 2 and 4%, and the other 48 together 12%.", "These are the 8 modes with the largest shares of the heat on this mesh of 490 wavevectors, each with its number of equivalent wavevectors, its frequency, speed and lifetime, and their joint share: branch 3 at q = (0, 1/7, 0), ×2, 35 cm⁻¹, 4.9 km/s, 14 ps, 3.0%; branch 3 at q = (1/5, 1/7, 0), ×4, 56 cm⁻¹, 5.3 km/s, 5.9 ps, 2.7%; branch 3 at q = (1/5, 0, −1/7), ×2, 44 cm⁻¹, 5.2 km/s, 9.1 ps, 2.5%; branch 3 at q = (0, 0, 1/7), ×2, 47 cm⁻¹, 5.4 km/s, 7.6 ps, 2.3%; branch 1 at q = (1/5, 0, 0), ×2, 20 cm⁻¹, 3.1 km/s, 26 ps, 2.3%; branch 2 at q = (0, 1/7, 0), ×2, 23 cm⁻¹, 3.3 km/s, 21 ps, 2.1%; branch 3 at q = (0, 1/7, 1/7), ×4, 54 cm⁻¹, 4.5 km/s, 6.0 ps, 2.1%; branch 2 at q = (1/5, 0, 0), ×2, 24 cm⁻¹, 3.3 km/s, 19 ps, 1.9%. The modes nearest Γ also stand for the longer waves that the mesh misses, so their shares, and those of the lowest frequencies, depend on the mesh. The four-phonon rates are sampled at random, so the lifetime and share of a mode that is scattered mostly that way can be far off.", "It would be 25% higher without four-phonon scattering, the same with one isotope of each element, and the same by relaxation times, which treat every collision as resisting the flow. Tunnelling between modes gives 37% of it, or 0.97 W/(m K), which is left out of the shares of the heat above. Our own correction for the longest sound waves, which phono3py's mesh samples poorly, gives 9% of the conductivity. In grains of 100 nm, whose walls scatter every phonon, it is 2.32 W/(m K), or 89% as much. That includes 0.97 W/(m K) of tunnelling, which was calculated again with the walls' scattering added to the modes' widths. Of the heat in those grains, tunnelling aside, half is carried below 65 cm⁻¹ and nine tenths below 193, and the lowest three branches carry 78%. With tunnelling, the conductivity within such a grain is 2.38 W/(m K) along a, 2.28 along b and 2.30 along c. Tunnelling isn't calculated again for the mean values without four-phonon scattering and with one isotope of each element, but is held at 0.97 W/(m K).", "By the fitted force constants, the lowest optical mode at Γ is 94 cm⁻¹, with 79% of its kinetic energy on Co (31% on Co2 and 29% on Co1); and the lowest mode of the waves that double the cell, at q = (0, 0, 1/2), is 49 cm⁻¹, moving the atoms mostly along b, with 62% of its kinetic energy on Co (39% on Co3 and 22% on Co1), 25% on O (13% on O2 and 12% on O1) and 12% on Cl. A mode can be low because its atoms are heavy, so these shares needn't show which atom is held most loosely.", "At 600 K its phonons are strongly damped. Heat then also shifts their frequencies, which is left out, and can change the value by a third or more. The widths and the four-phonon share may be too high, and the conductivity too low, since the crystal has stiff bonds, with phonons up to 3740 cm⁻¹, and where such bonds swing, as in a molecular ion, this method can overstate four-phonon scattering. Hydrogen's zero-point motion is large, and its effect on the force constants is left out. In our test, r²SCAN gave LiH 1.5 times its measured conductivity, and NaH 3 times a pressed pellet's.", "A separate calculation of its harmonic spectrum, by frozen waves, found no imaginary mode at its own wavevectors.", "The remaining notes are on the crystal's structure and ground state.", "The crystal's structure is within 0.1 Å of space group R-3m.", "The crystal's relaxation began in space group R-3m with 18 atoms in the primitive cell, and didn't keep that symmetry.", "The magnetic order is undecided, since the lowest states are too close to rank with confidence."]}, "run_times": {"this_property": ["Drawing of randomly displaced supercells: 2 s on 4 vCPUs (AMD EPYC).", "r²SCAN+U single point, 76 runs (spin-polarised): from 21 s (72 atoms, 4 k-points) to 4.7 min (90 atoms, 2×2×2 k-mesh) on 16 vCPUs (AMD EPYC), summing to 93 min.", "r²SCAN+U single point, 4 runs (54 atoms, 4 k-points, spin-polarised): 47 s to 4.5 min each on 4 vCPUs (AMD EPYC), summing to 8.0 min.", "r²SCAN+U single point, 2 runs (90 atoms, 4 k-points, spin-polarised): 16 to 18 min each on 16 vCPUs (AMD EPYC).", "PBEsol+U single point, 4 runs (18 atoms, spin-polarised): from 7 s (24 k-points, light settings) to 12 s (48 k-points) on 4 vCPUs (AMD EPYC), summing to 38 s.", "PBEsol+U single point (18 atoms, 192 k-points, spin-polarised): 12 s on 16 vCPUs (AMD EPYC).", "PBEsol+U search for the lowest filling of the orbitals, 2 runs (18 atoms, 16 k-points, spin-polarised, light settings): 7 to 28 s each on 4 vCPUs (AMD EPYC).", "PBEsol+U relaxation (18 atoms, 48 k-points, spin-polarised, 6 steps): 12 s on 16 vCPUs (AMD EPYC).", "PBEsol+U single point with band energies, 2 runs (18 atoms, 192 k-points, spin-polarised): 13 s (bands at 28 k-points) and 17 s (bands at 116 k-points) on 16 vCPUs (AMD EPYC).", "PBEsol+U DFPT permittivity and Born charges with their ground state (18 atoms, 80 k-points, further k-points of its own for the field's response, spin-polarised): 3.0 min on 16 vCPUs (AMD EPYC).", "phono3py and FourPhonon, phonon Boltzmann transport with three-phonon scattering and randomly sampled four-phonon processes, after a fit of force constants to given forces (18 atoms, 490 three-phonon q-points): 6.7 min on 16 vCPUs (Intel Xeon).", "Together these used 37 vCPU-hours."]}}